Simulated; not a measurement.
{"material": "Ru(0001) on GaN(11−20) (wurtzite structure)", "family": "metal films on covalent crystals", "design": {"metal": "Ru(0001)", "substrate": "GaN(11-20)"}, "interface": "Ru(0001) on GaN(11−20) (wurtzite structure)", "metal_structure": "hcp", "model": "A clean film on a clean face, at 0 K. It is strained to a common cell with at least six of its atoms to a layer, and never to a smaller one or a multiple of that, even where the two lattices match, so it usually meets the face at many different sites. The work of adhesion is the work to part them, or twice the metal's surface energy if that is less. The contact angle follows from it by the Young–Dupré equation.", "method": "r²SCAN+rVV10 with PAW at 450 eV, in the DFT code. The learned potential PET-MAD searched for the face's reconstruction and the film's placing, and DFT relaxed the lowest that it found, with the ceramic's lower half held and the film's outer layers rigid. There is no dipole correction. Each material's crystal and surface energy, and an insulator's band edges, were calculated once beforehand, and aren't among this design's timed runs.", "check_against_measurements": {"summary": "This method failed its check. The work of adhesion was compared with published wetting, mostly read at second hand. Nearly all is of liquid drops, whose works were divided by 0.78, the median ratio of the liquids' measured tensions to the calculated surface energies. On 27 pairs, changes were 0.65 J/m² off, where 0.45 was allowed and predicting none gives 0.61, and the values were 0.7 J/m² too high on average, perhaps because the measured faces were oxidised. Changes of metal on one crystal were 0.44 off, against 0.70, and changes of crystal 0.92, against 0.36. The angle was not scored, and the height and the barrier are unchecked. Only six of the listed crystals were compared, and no film of Sb, Bi or a compound.", "properties": {}}, "work_of_adhesion_J_per_m2": 2.64, "work_to_part_J_per_m2": 2.64, "work_to_part_before_sides_relax_J_per_m2": 3.45, "work_to_part_by_PET_MAD_J_per_m2": 2.0, "given_back_as_sides_relax_J_per_m2": {"film": 0.19, "ceramic": 0.62}, "contact_angle_degrees": 101, "metal_surface_energy_J_per_m2": 3.24, "ceramic_surface_energy_mean_of_both_faces_J_per_m2": 2.18, "first_layer_above_highest_ceramic_atom_angstrom": 1.89, "first_layer_to_nearest_ceramic_atom": {"Ru–Ga": {"least_angstrom": 2.41, "mean_angstrom": 2.66, "film_atoms": 13, "film_atoms_near_the_least": 10, "near_means_within_angstrom": 0.35}, "Ru–N": {"least_angstrom": 2.13, "mean_angstrom": 2.49, "film_atoms": 13, "film_atoms_near_the_least": 9, "near_means_within_angstrom": 0.35}}, "in_the_top_angstrom_of_a_cell_of_the_bare_face": "2 N and 2 Ga", "area_angstrom2": 85.4, "film_principal_strains": [0.0626, -0.0179], "angle_as_laid_between_film_shortest_in_plane_bond_and_face_shortest_repeat_degrees": 8.6, "k_mesh": [4, 2, 1], "electron_barrier_with_HSE06_edges_eV": 1.25, "ceramic_HSE06_gap_on_its_mesh_eV": 3.25, "barrier_range_over_the_middle_atoms_eV": 0.17, "barrier_definition": "The bulk's HSE06 conduction edge, lined up on the electrostatic potential at the slab's middle atoms, less the slab's r²SCAN+rVV10 Fermi level. The range is the span of those atoms' line-ups. That span is between single sites of a thin, relaxed slab, and isn't the mean's error. In 173 test designs the innermost atoms alone moved the mean by at most about 0.25 eV.", "bulk_HSE06_and_r2SCAN_edges_seconds_on_16_CPUs": 12, "structure_relaxed_by_PET_MAD": {"cell_angstrom": [[-5.501, 5.173, 0.0], [-5.501, -10.345, 0.0], [0.0, 0.0, 27.37]], "elements": ["Ga", "Ga", "Ga", "Ga", "Ga", "Ga", "N", "N", "N", "N", "N", "N", "Ga", "Ga", "Ga", "N", "N", "N", "Ga", "Ga", "Ga", "N", "N", "N", "Ga", "Ga", "Ga", "Ga", "Ga", "Ga", "N", "N", "N", "N", "N", "N", "Ga", "Ga", "Ga", "Ga", "Ga", "Ga", "N", "N", "N", "N", "N", "N", "Ga", "Ga", "Ga", "Ga", "Ga", "Ga", "N", "N", "N", "N", "N", "N", "Ga", "Ga", "Ga", "N", "N", "N", "Ga", "Ga", "Ga", "N", "N", "N", "Ru", "Ru", "Ru", "Ru", "Ru", "Ru", "Ru", "Ru", "Ru", "Ru", "Ru", "Ru", "Ru", "Ru", "Ru", "Ru", "Ru", "Ru", "Ru", "Ru", "Ru", "Ru", "Ru", "Ru", "Ru", "Ru", "Ru", "Ru", "Ru", "Ru", "Ru", "Ru", "Ru", "Ru", "Ru", "Ru", "Ru", "Ru", "Ru", "Ru", "Ru", "Ru", "Ru", "Ru", "Ru", "Ru", "Ru", "Ru", "Ru", "Ru", "Ru", "Ru"], "positions_angstrom": [[-3.49, -5.296, 5.707], [-8.991, -5.296, 5.707], [-3.49, -0.123, 5.707], [-7.513, -2.71, 5.707], [-7.513, -7.882, 5.707], [-2.012, -2.71, 5.707], [-9.181, -1.934, 5.5], [-3.68, 3.239, 5.5], [-3.68, -1.934, 5.5], [-7.324, -4.52, 5.5], [-1.822, 0.653, 5.5], [-7.324, 0.653, 5.5], [-4.595, -7.758, 7.051], [-4.595, 2.587, 7.051], [-4.595, -2.586, 7.051], [-10.091, -4.531, 7.08], [-4.59, 0.642, 7.08], [-4.59, -4.531, 7.08], [-6.408, 0.001, 7.051], [-6.408, -5.172, 7.051], [-0.906, 0.001, 7.051], [-6.413, -1.944, 7.08], [-6.413, -7.117, 7.08], [-6.413, 3.228, 7.08], [-3.668, -5.181, 8.689], [-9.169, -5.181, 8.689], [-3.668, -0.008, 8.689], [-7.335, -2.595, 8.689], [-7.335, -7.767, 8.689], [-1.834, -2.595, 8.689], [-9.169, -1.957, 8.689], [-3.668, 3.215, 8.689], [-3.668, -1.957, 8.689], [-7.335, -4.544, 8.689], [-1.834, 0.629, 8.689], [-7.335, 0.629, 8.689], [-6.42, -0.004, 10.273], [-6.4, -5.184, 10.255], [-0.932, -0.008, 10.272], [-4.586, -7.772, 10.26], [-4.597, 2.574, 10.254], [-4.582, -2.59, 10.269], [-6.42, -1.957, 10.304], [-6.417, -7.13, 10.304], [-6.432, 3.212, 10.292], [-10.099, -4.543, 10.262], [-4.588, 0.625, 10.301], [-4.569, -4.54, 10.283], [-3.658, -5.188, 11.884], [-9.168, -5.188, 11.834], [-3.686, 0.008, 11.918], [-7.33, -2.607, 11.895], [-7.355, -7.75, 11.909], [-1.836, -2.575, 11.913], [-9.146, -1.948, 11.848], [-3.664, 3.226, 11.826], [-3.667, -1.934, 11.869], [-7.35, -4.544, 11.827], [-1.872, 0.661, 11.851], [-7.328, 0.637, 11.888], [-4.56, -7.759, 13.398], [-4.577, 2.638, 13.396], [-4.526, -2.634, 13.419], [-10.059, -4.515, 13.365], [-4.577, 0.655, 13.579], [-4.647, -4.546, 13.386], [-6.487, -0.045, 13.465], [-6.474, -5.107, 13.407], [-0.916, 0.09, 13.403], [-6.439, -2.028, 13.578], [-6.482, -7.196, 13.586], [-6.372, 3.321, 13.404], [-8.348, 2.358, 15.521], [-5.722, 1.082, 15.606], [-8.868, 5.207, 15.408], [-10.339, 0.65, 15.52], [-7.942, -0.464, 15.618], [-10.897, 3.48, 15.6], [-9.979, -2.04, 15.761], [-7.524, -3.116, 15.389], [-12.197, -3.512, 15.485], [-9.606, -4.802, 15.401], [-12.557, -0.986, 15.53], [-11.729, -6.591, 15.498], [-9.163, -7.597, 15.67], [-9.877, 2.196, 17.58], [-7.365, 1.044, 17.619], [-10.29, 4.979, 17.612], [-12.034, 0.656, 17.53], [-9.503, -0.484, 17.69], [-6.982, -1.772, 17.631], [-11.652, -2.135, 17.69], [-9.007, -3.437, 17.584], [-13.675, -3.829, 17.591], [-11.175, -4.942, 17.512], [-8.644, -6.056, 17.595], [-7.796, 3.847, 17.551], [-10.77, -7.695, 17.641], [-8.337, 2.342, 19.742], [-5.798, 1.149, 19.742], [-8.76, 5.128, 19.742], [-10.453, 0.751, 19.742], [-7.914, -0.443, 19.742], [-10.876, 3.536, 19.742], [-10.03, -2.034, 19.742], [-7.491, -3.228, 19.742], [-12.146, -3.626, 19.742], [-9.607, -4.82, 19.742], [-12.569, -0.841, 19.742], [-11.723, -6.412, 19.742], [-9.184, -7.605, 19.742], [-9.889, 2.21, 21.87], [-7.35, 1.016, 21.87], [-10.312, 4.995, 21.87], [-12.005, 0.618, 21.87], [-9.466, -0.576, 21.87], [-6.927, -1.769, 21.87], [-11.582, -2.167, 21.87], [-9.042, -3.361, 21.87], [-13.698, -3.759, 21.87], [-11.158, -4.952, 21.87], [-8.619, -6.146, 21.87], [-7.773, 3.801, 21.87], [-10.735, -7.738, 21.87]]}, "structure_relaxed_by_DFT": {"cell_angstrom": [[-5.501, 5.173, 0.0], [-5.501, -10.345, 0.0], [0.0, 0.0, 27.37]], "elements": ["Ga", "Ga", "Ga", "Ga", "Ga", "Ga", "N", "N", "N", "N", "N", "N", "Ga", "Ga", "Ga", "N", "N", "N", "Ga", "Ga", "Ga", "N", "N", "N", "Ga", "Ga", "Ga", "Ga", "Ga", "Ga", "N", "N", "N", "N", "N", "N", "Ga", "Ga", "Ga", "Ga", "Ga", "Ga", "N", "N", "N", "N", "N", "N", "Ga", "Ga", "Ga", "Ga", "Ga", "Ga", "N", "N", "N", "N", "N", "N", "Ga", "Ga", "Ga", "N", "N", "N", "Ga", "Ga", "Ga", "N", "N", "N", "Ru", "Ru", "Ru", "Ru", "Ru", "Ru", "Ru", "Ru", "Ru", "Ru", "Ru", "Ru", "Ru", "Ru", "Ru", "Ru", "Ru", "Ru", "Ru", "Ru", "Ru", "Ru", "Ru", "Ru", "Ru", "Ru", "Ru", "Ru", "Ru", "Ru", "Ru", "Ru", "Ru", "Ru", "Ru", "Ru", "Ru", "Ru", "Ru", "Ru", "Ru", "Ru", "Ru", "Ru", "Ru", "Ru", "Ru", "Ru", "Ru", "Ru", "Ru", "Ru"], "positions_angstrom": [[-3.49, -5.296, 5.707], [-8.991, -5.296, 5.707], [-3.49, -0.123, 5.707], [-7.513, -2.71, 5.707], [-7.513, -7.882, 5.707], [-2.012, -2.71, 5.707], [-9.181, -1.934, 5.5], [-3.68, 3.239, 5.5], [-3.68, -1.934, 5.5], [-7.324, -4.52, 5.5], [-1.822, 0.653, 5.5], [-7.324, 0.653, 5.5], [-4.595, -7.758, 7.051], [-4.595, 2.587, 7.051], [-4.595, -2.586, 7.051], [-10.091, -4.531, 7.08], [-4.59, 0.642, 7.08], [-4.59, -4.531, 7.08], [-6.408, 0.001, 7.051], [-6.408, -5.172, 7.051], [-0.906, 0.001, 7.051], [-6.413, -1.944, 7.08], [-6.413, -7.117, 7.08], [-6.413, 3.228, 7.08], [-3.668, -5.181, 8.689], [-9.169, -5.181, 8.689], [-3.668, -0.008, 8.689], [-7.335, -2.595, 8.689], [-7.335, -7.767, 8.689], [-1.834, -2.595, 8.689], [-9.169, -1.957, 8.689], [-3.668, 3.215, 8.689], [-3.668, -1.957, 8.689], [-7.335, -4.544, 8.689], [-1.834, 0.629, 8.689], [-7.335, 0.629, 8.689], [-6.42, -0.008, 10.269], [-6.4, -5.193, 10.251], [-0.936, -0.011, 10.277], [-4.587, -7.782, 10.255], [-4.595, 2.569, 10.255], [-4.578, -2.598, 10.265], [-6.41, -1.959, 10.285], [-6.414, -7.136, 10.302], [-6.429, 3.21, 10.288], [-10.106, -4.549, 10.252], [-4.593, 0.623, 10.285], [-4.575, -4.544, 10.271], [-3.658, -5.201, 11.87], [-9.176, -5.21, 11.827], [-3.695, -0.0, 11.907], [-7.32, -2.618, 11.87], [-7.351, -7.756, 11.921], [-1.833, -2.586, 11.912], [-9.131, -1.957, 11.816], [-3.66, 3.212, 11.816], [-3.663, -1.939, 11.847], [-7.362, -4.555, 11.804], [-1.882, 0.659, 11.843], [-7.333, 0.63, 11.867], [-4.519, -7.802, 13.37], [-4.582, 2.618, 13.396], [-4.504, -2.655, 13.409], [-10.097, -4.54, 13.323], [-4.611, 0.623, 13.533], [-4.669, -4.554, 13.339], [-6.493, -0.084, 13.446], [-6.486, -5.084, 13.4], [-0.947, 0.081, 13.42], [-6.422, -2.072, 13.544], [-6.468, -7.219, 13.612], [-6.393, 3.306, 13.413], [-8.36, 2.447, 15.482], [-5.726, 1.134, 15.564], [-8.874, 5.246, 15.388], [-10.325, 0.692, 15.498], [-7.931, -0.392, 15.575], [-10.889, 3.541, 15.555], [-9.991, -1.958, 15.682], [-7.515, -3.052, 15.345], [-12.195, -3.457, 15.444], [-9.612, -4.765, 15.389], [-12.554, -0.943, 15.502], [-11.703, -6.545, 15.514], [-9.168, -7.53, 15.637], [-9.87, 2.258, 17.543], [-7.364, 1.1, 17.57], [-10.289, 5.044, 17.567], [-12.022, 0.712, 17.506], [-9.476, -0.481, 17.644], [-6.964, -1.711, 17.568], [-11.624, -2.096, 17.633], [-9.031, -3.332, 17.544], [-13.684, -3.743, 17.562], [-11.159, -4.879, 17.504], [-8.638, -6.024, 17.575], [-7.792, 3.895, 17.527], [-10.736, -7.666, 17.609], [-8.329, 2.393, 19.654], [-5.79, 1.2, 19.654], [-8.752, 5.179, 19.654], [-10.445, 0.802, 19.654], [-7.906, -0.392, 19.654], [-10.868, 3.587, 19.654], [-10.022, -1.984, 19.654], [-7.483, -3.177, 19.654], [-12.138, -3.575, 19.654], [-9.598, -4.769, 19.654], [-12.561, -0.79, 19.654], [-11.714, -6.361, 19.654], [-9.175, -7.554, 19.654], [-9.881, 2.261, 21.782], [-7.341, 1.067, 21.782], [-10.304, 5.046, 21.782], [-11.996, 0.669, 21.782], [-9.457, -0.525, 21.782], [-6.918, -1.718, 21.782], [-11.573, -2.116, 21.782], [-9.034, -3.31, 21.782], [-13.689, -3.708, 21.782], [-11.15, -4.902, 21.782], [-8.611, -6.095, 21.782], [-7.765, 3.852, 21.782], [-10.727, -7.687, 21.782]]}, "run_times": ["search of a film's placings with PET-MAD (124 atoms): 82 s on 16 vCPUs (Intel Xeon).", "r²SCAN+rVV10 relaxation of a slab, 5 runs (52 to 124 atoms): 47 to 570 s each on 16 vCPUs (AMD EPYC, Intel Xeon).", "r²SCAN+rVV10 levels of a slab (124 atoms): 70 s on 16 vCPUs (AMD EPYC)."]}